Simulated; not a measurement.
{"step": "Al(CH3)2* + MoCl4* → Al(CH3)2Cl* + MoCl3*", "face": "Mo(110)", "about": "Part of a network of reactions for the thermal atomic layer deposition of Mo on itself. The slab was cut from the crystal at rev-vdW-DF2's lattice (a = 3.149 Å), and is 6.7 Å thick, with its lowest 50% of atoms held. In rev-vdW-DF2's tests of this slab with Cl, CO and an adatom, a finer k-mesh than the energies' moved an energy of adsorption by up to 0.03 eV (1.5%), a wider cell (where the site was the same) by 0.02 eV (0.8%), and more held layers by 0.02 eV (0.9%), where the percentages are of those energies' mean size. ", "method": "Plane-wave PAW DFT in our DFT code. rev-vdW-DF2 made the structures and vibrations, from starts that learned potentials proposed, and r²SCAN+rVV10, optB88-vdW and RPBE are single points on those structures. optB88-vdW is close kin to rev-vdW-DF2, so their agreement shows little, and RPBE has no dispersion, so it binds large fragments too weakly. A star marks what is adsorbed. Each fragment is alone in its cell on a clean face, where a film that grows is crowded and rough. Energies are electronic, with no zero-point energy unless they say so. The slab is Mo64, with its lowest 32 atoms held, in a cell of 1.12 nm² by 25 Å, with a dipole correction. Its k-mesh is 2×2 shifted for structures and 3×3 for energies, which are extrapolated from a Gaussian smearing of 0.2 eV. Each energy had a search for lower electronic states. rev-vdW-DF2's also tested for a magnet, and the other methods have spin only where it found one. Wavenumbers are with the slab held still, so by the reduced mass the stretch of a bond to one of its atoms is too low, by up to about half where that atom is much the lighter. Reactants and products are each at their lowest found, and apart, from runs that aren't among those timed here. For a metal complex that any cycle doses, a whole silane, H2, O2, O3 and N2O, that is only among the forms in which it lands from the gas. Atoms count as bonded within 1.22 times the sum of their covalent radii plus 0.1 Å, and hollows of different stacking aren't told apart.", "search": "The learned potential PET-MAD began 36 scans and 80 guesses with the bonds half made, and refined the lowest, which it also tried at 24 other places. Another learned potential climbed from 32 copies of the lowest tops. DFT tried 2 of the lowest paths, and a lower one may exist. Moves between sites and conformers are taken to be faster than the step. One calculator jumped between all these structures, which is the likely cause of any warning on its trajectory's energy.", "known_errors": ["Against 15 barriers of small molecules on Ru, Rh, Ir and NiAl, derived from measurements (three are those of functionals that match molecular beams, one of them RPBE), the mean absolute error was 0.41 eV (46% of the mean size) in rev-vdW-DF2, 0.50 (55%) in r²SCAN+rVV10, 0.35 (39%) in optB88-vdW and 0.16 (18%) in RPBE. On average rev-vdW-DF2 put the 7 from the gas 0.56 eV (77%) too low, the 5 splittings on the surface 0.29 eV (31%) too low and the 3 recombinations 0.28 eV (22%) too high. In rev-vdW-DF2, 29 differences between them of over 0.2 eV (0.87 on average) were 58% off, and 86% had the right sign. So rev-vdW-DF2 missed our pass mark (0.2 eV and 25%, with differences under 50% off and 85% right in sign). RPBE met it. Trends between faces are barely tested. No measured case had a halogen, a precursor or a large ligand, or was on Mo or a silicide.", "In all 26 whole reactions that were checked against tabulated enthalpies (of metal halides, carbonyls and RuO₄), all four methods put the way from the gaseous precursor to the film too far uphill, by a mean 1.6 to 1.9 eV a molecule (47% to 57% of the mean size). Their spread doesn't show this error, and how it's shared among the steps is unknown.", "A random 162 steps were searched again on PET-MAD alone, about three times as hard and from another seed. In rev-vdW-DF2 its top was over 0.1 eV lower (about 14% of a typical barrier) in 24, and that much higher in 11. Only 10 of the lower ones were converged saddles that lead to the products, and those were at most 0.5 eV lower.", "As a test of the program alone, VASP made r²SCAN+rVV10 single points on the same structures for 1099 steps of smaller fragments without spin. Its barriers differed from our DFT code's by a mean 0.004 eV (0.6% of their mean size), and by at most 0.03."], "outcome": "On the lowest proposed path DFT couldn't converge this step's saddle, so the barrier is only an estimate, which may be too high or too low. The top is no stationary point: DFT relaxed it with its reacting coordinates held where PET-MAD's path was highest, and with springs on any other bond within the adsorbate that was about to part. ", "reaction_energy_eV": {"rev-vdW-DF2": 0.66, "r²SCAN+rVV10": 0.66, "optB88-vdW": 0.64, "RPBE": 0.54, "range": "0.12 eV, 19% of their mean size (0.02 eV without RPBE)", "signs": "agree"}, "in_rev-vdW-DF2": {"apart": {"Al(CH3)2*": "Al to 4 Mo; C to 1 Mo", "MoCl4*": "Mo to 4 Mo; Cl to 1 Mo (×2); Cl to 3 Mo (×2)", "Al(CH3)2Cl*": "Al to 3 Mo; Cl to 1 Mo", "MoCl3*": "Mo to 3 Mo; Cl to 2 Mo (×2)"}, "at_the_top": {"bonds_to_the_slab_Å": {"Al1–Mo(s)": [2.61, 2.71, 2.75], "C2–Mo(s)": [2.33, 2.49, 2.65], "H3–Mo(s)": [2.01], "Mo10–Mo(s)": [2.44, 2.54, 2.75], "Cl11–Mo(s)": [2.55, 2.68], "Cl12–Mo(s)": [2.61, 2.63, 2.73], "Cl13–Mo(s)": [2.6, 2.7, 2.96], "Cl14–Mo(s)": [2.6, 2.68]}, "own_bonds_Å": {"Al1–C2": 2.42, "C2–H3": 1.17, "Al1–C6": 1.96, "Mo10–Cl11": 2.47, "Mo10–Cl12": 2.85, "Mo10–Cl13": 2.57, "Mo10–Cl14": 2.68}, "bader_charge_e": -1.86, "bader_charges_e": {"Al1": 1.37, "C2": -0.61, "C6": -0.71, "Mo10": 0.59, "Cl11": -0.61, "Cl12": -0.62, "Cl13": -0.62, "Cl14": -0.63}, "work_function_eV": {"clean": 4.84, "with_it": 4.16}, "d_band_centre_of_the_bonded_atoms_when_clean_eV": -0.21, "largest_move_of_a_slab_atom_Å": 0.13, "wavenumbers_cm-1": "49 57 66 88 92 99 105 119 123 130 136 140 146 152 169 180 183 198 202 205 235 265 270 325 370 575 626 645 652 782 1172 1208 1322 1396 1402 1464 2245 2619 2874 2927 3002 3019", "structure_Å": "Al1 0.00 0.00 2.16; C2 0.53 -2.35 1.89; H3 0.52 -3.51 1.97; H4 -0.02 -2.20 2.84; H5 1.61 -2.13 2.16; C6 -0.09 0.04 4.12; H7 0.74 -0.49 4.61; H8 -1.03 -0.45 4.44; H9 -0.11 1.07 4.49; Mo10 5.31 1.74 1.97; Cl11 4.48 4.05 2.26; Cl12 8.13 2.17 2.10; Cl13 6.15 -0.68 2.19; Cl14 2.73 1.14 2.34; Mo(s) -0.60 -1.43 0.06; Mo(s) 9.48 1.16 0.11; Mo(s) 1.26 1.23 0.10; Mo(s) 0.37 -3.98 0.02; Mo(s) 2.17 -1.47 0.00; Mo(s) 3.95 1.11 0.04; Mo(s) 5.80 3.70 0.10; Mo(s) 6.76 1.17 -0.04; Mo(s) 3.03 3.82 0.02; Mo(s) 8.49 3.76 0.05; Mo(s) 4.88 -1.44 0.05; Mo(s) 7.63 -1.43 0.06"}}, "notes": ["In rev-vdW-DF2, r²SCAN+rVV10, optB88-vdW the top lies below the reactants or the products, so the barrier is only the rise to the higher of those."], "run_times": ["a search for a fragment's poses with the learned potential PET-MAD (73 atoms): 312 s on 16 vCPUs (Intel Xeon).", "a search for a step's saddles with the learned potential PET-MAD (78 atoms): 2,735 s on 16 vCPUs (Intel Xeon).", "rev-vdW-DF2 search for a saddle and its ends in our DFT code, with the learned potential PET-MAD choosing the steps (78 atoms): 2,064 s on 16 vCPUs (Intel Xeon).", "rev-vdW-DF2 relaxation of a slab in our DFT code (64 atoms): 29 s on 16 vCPUs (AMD EPYC).", "rev-vdW-DF2 single point on a slab in our DFT code, with a search for lower electronic states, 3 runs (64 to 78 atoms): 20 to 334 s each on 16 vCPUs (AMD EPYC).", "r²SCAN+rVV10 single point on a slab in our DFT code, with a search for lower electronic states, 2 runs (64 to 78 atoms): 166 to 167 s each on 16 vCPUs (AMD EPYC).", "optB88-vdW single point on a slab in our DFT code, with a search for lower electronic states, 2 runs (64 to 78 atoms): 41 to 67 s each on 16 vCPUs (AMD EPYC).", "RPBE single point on a slab in our DFT code, with a search for lower electronic states, 2 runs (64 to 78 atoms): 45 to 67 s each on 16 vCPUs (AMD EPYC, Intel Xeon).", "searches for saddles and their ends with a learned potential, and not DFT (78 atoms): 22 s on one shared H100.", "rev-vdW-DF2 force constants of an adsorbate by finite differences in our DFT code, 3 runs (78 atoms): 344 to 699 s each on 16 vCPUs (AMD EPYC, Intel Xeon)."]}